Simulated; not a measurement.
{"material": "amorphous SiO₂/largely crystalline HfO₂ with an oxide layer of Dy, at 10.9×10¹⁴ cations/cm²", "family": "thinner and thicker dipole layers between amorphous silica and largely crystalline hafnia", "design": {"dopant": "Dy", "codopant": null, "share": 50, "cations": 12}, "added_cations_1e14_per_cm2": {"Dy": 10.88}, "method": "Learned potentials made this structure. NEP89 quenched the two films, and PET-MAD relaxed them, and then, with every mass set to 25 u, melted the middle of the stack at 5000 K, held it at 3200 K for 4.5 ps, cooled it to 1400 K in 9 ps and then to 100 K, and relaxed it. r²SCAN in our DFT code at 500 eV (PAW, Γ point, dipole correction) then relaxed it for up to 12 steps, towards 0.12 eV/Å. Atoms tagged 0 stayed where the potentials put them, and those tagged 2 moved as one body. The undoped stacks' and crystalline oxides' values were calculated beforehand in our DFT code, with the same PAW files. A threshold shift is the vacuum step of a blank, which is the same stack with a layer of HfO₂, less this stack's. The learned potential is poor for open 4f shells, so it melted Y in place of Dy, and only the DFT relaxation tells the two apart. There Dy is trivalent, with its 4f electrons held in the core, so their levels are left out of the gap. The blank's layer has as many cations as this one. What HSE06 adds to the blank is taken from a blank with eight. No cell was tested for whether bonds still join the silica to the hafnia.", "check_against_measurements": "At this dose the method failed its check. With La, Al and Y, mean shifts from the blank were 0.37 V off, where predicting no shift gives 0.29, though the three came out in the measured order. From the stack with no layer, which wasn't the check's zero, they were 0.20 V off. The measured values were interpolated or scaled from other doses, and the other elements and quantities are unchecked at this one. Measured with Dy alone, in other stacks: about −0.25 V from a 1 nm cap, of which an unknown share reached the interface (Van Elshocht et al., Journal of Vacuum Science and Technology B 27, 209, 2009).", "limits": "There is no silicon channel, gate metal or fixed charge, and the layer was put at the interface by hand. The potentials have no explicit long-range electrostatics. PET-MAD's energies favour large dipoles more than r²SCAN's do, so it probably exaggerates differences between layers. The slab's free faces can set its gap. The melt's height is fixed by an assumed volume for each oxide, which the added thickness mostly repeats.", "note": "This is one small glass. Its step scatters from glass to glass by 0.6 to 1.2 V, depending on the layer, so only the mean of many is a prediction. A state's shares are as our DFT code divides it among the atoms, and another division would give other shares.", "caution": "Some of these results are doubtful; see the notes after them.", "zero_of_the_shifts": "The blank only adds HfO₂ to HfO₂, which should shift nothing, yet its vacuum step lies 0.41 ± 0.05 V from that of the stack with no layer, for an unknown cause. So the zero of these shifts is unsure by about that much, and those from the blank were mostly more negative than the measured ones.", "threshold_shift_of_all_cells_V": {"mean": -0.648, "standard_error": 0.07, "cells": 127, "mean_from_the_stack_with_no_layer": -0.243}, "r2SCAN": {"vacuum_step_hafnia_less_silica_eV": -0.83, "slab_gap_eV": 4.389, "highest_filled_state_shares": {"O": 0.95, "Si": 0.0, "Hf": 0.05, "Dy": 0.0}, "lowest_empty_state_shares": {"O": 0.43, "Si": 0.0, "Hf": 0.52, "Dy": 0.04}, "threshold_shift_V": -0.527, "largest_force_left_eV_per_angstrom": 0.097, "dopants": {"Dy": {"effective_coordination_number": 5.38, "oxygen_bond_angstrom": 2.272, "share_of_its_oxygens_on_Si": 0.38, "share_of_its_oxygens_on_Hf": 0.54}}, "Si_O_Si_bridges": 41, "oxygens_on_one_Si": 14, "O_O_bonds": 0}, "structure_from_the_learned_potentials": {"cell_angstrom": [10.5, 10.5, 30.0], "elements": "O Si O Si O O O Si Si Si Si O O O O O O O Si O O O O O O O O Si Si O O O Si Si Si Si O O O O O Si O Si Si O O Si O O O Si Si Si O O Si O O O O O O O O O O Si Si O O Si O O O O Hf O Hf O Hf O O O O O O O Hf O O O O Hf O Hf Hf Hf Hf Hf O O O O O O O O Hf Hf O O O O O O O O Hf Hf O O Hf O Hf O O Hf O Hf O Hf O O Hf O Hf O Hf Hf O Hf O O O O O O O Dy O Dy O O Dy O O Dy Dy O Dy O Dy O O Dy O Dy Dy Dy O O O Dy", "tags": "111000110111011110001100110111010010110011110001111000000001000001000001122112111111121221121221221122221211112111222112122222222112112122121122111111111111111111111111111111", "positions_angstrom": [[9.814, 4.798, 16.255], [4.654, 4.964, 12.41], [7.507, 2.458, 10.142], [8.991, 2.382, 6.202], [5.299, 9.043, 7.101], [9.316, 6.219, 5.116], [8.135, 4.247, 12.214], [9.308, 9.91, 10.624], [4.609, 7.704, 7.684], [0.35, 4.583, 10.294], [8.544, 2.92, 11.385], [1.983, 10.049, 10.098], [9.418, 9.768, 7.464], [0.015, 10.268, 11.714], [6.958, 5.629, 9.541], [1.384, 7.94, 11.836], [4.283, 5.132, 9.422], [3.86, 3.095, 7.989], [1.38, 1.75, 6.561], [6.755, 5.609, 5.108], [3.126, 5.255, 12.623], [4.934, 7.59, 9.275], [10.026, 8.776, 5.115], [5.055, 3.831, 5.85], [1.472, 0.876, 15.128], [9.016, 0.606, 9.555], [8.08, 2.36, 7.556], [5.449, 6.146, 9.838], [0.586, 6.739, 12.611], [9.54, 7.112, 13.002], [10.437, 7.407, 7.314], [8.658, 1.738, 12.542], [5.292, 5.45, 5.782], [2.692, 6.386, 6.133], [2.652, 0.83, 9.327], [8.342, 5.941, 8.742], [5.424, 6.124, 11.456], [10.108, 3.173, 10.763], [0.071, 2.704, 6.474], [8.96, 0.892, 5.498], [1.758, 4.312, 9.473], [3.981, 2.101, 11.97], [0.627, 5.457, 11.617], [1.533, 9.522, 11.583], [9.948, 10.167, 5.965], [8.339, 5.241, 7.301], [8.464, 3.611, 5.283], [7.767, 1.412, 8.875], [2.889, 2.403, 13.165], [2.324, 10.218, 12.787], [4.877, 3.463, 11.782], [4.161, 2.634, 6.467], [5.199, 0.071, 7.616], [8.218, 5.172, 5.682], [0.951, 0.298, 5.963], [2.693, 2.35, 5.796], [10.4, 7.28, 5.683], [2.547, 5.174, 7.226], [3.906, 0.121, 8.594], [10.122, 8.752, 9.774], [8.208, 7.57, 8.583], [5.4, 6.366, 7.149], [3.919, 6.022, 5.099], [6.625, 0.3, 8.324], [1.715, 1.569, 8.124], [3.146, 1.822, 10.54], [4.995, 1.237, 6.49], [9.597, 8.398, 8.313], [3.162, 4.442, 8.554], [3.12, 7.67, 7.027], [1.366, 6.71, 5.281], [0.375, 4.559, 17.417], [5.287, 1.248, 19.252], [1.684, 9.82, 24.897], [1.685, 6.322, 24.901], [6.729, 2.843, 14.868], [6.426, 3.17, 19.497], [1.683, 2.819, 24.897], [6.174, 6.482, 19.189], [2.503, 6.049, 20.466], [3.964, 1.196, 20.808], [4.867, 4.592, 19.089], [2.98, 2.843, 20.074], [4.849, 8.153, 19.01], [8.445, 8.133, 16.468], [4.09, 4.572, 22.888], [4.027, 8.646, 15.804], [9.339, 4.578, 22.886], [2.835, 8.07, 24.473], [5.214, 9.882, 21.22], [0.273, 10.107, 21.118], [9.343, 8.07, 22.888], [7.48, 5.018, 19.822], [2.832, 1.07, 24.47], [6.61, 1.072, 23.084], [3.804, 4.588, 20.806], [0.249, 9.82, 23.368], [5.5, 6.322, 23.372], [6.184, 9.771, 19.42], [8.857, 9.247, 18.063], [9.336, 1.076, 22.885], [1.364, 4.572, 23.083], [9.376, 9.824, 24.836], [9.374, 2.824, 24.837], [10.393, 6.072, 21.185], [9.377, 6.322, 24.843], [2.039, 0.821, 18.003], [1.347, 5.91, 17.501], [0.785, 6.609, 19.453], [0.311, 1.094, 16.709], [6.614, 4.573, 23.082], [2.763, 10.194, 20.42], [10.476, 2.814, 21.243], [8.109, 2.63, 20.371], [4.086, 1.071, 22.887], [6.936, 6.321, 24.9], [4.126, 9.823, 24.845], [9.943, 0.67, 18.79], [6.642, 1.464, 16.265], [8.081, 1.072, 24.469], [6.985, 10.214, 17.529], [4.126, 6.319, 24.841], [8.086, 8.071, 24.472], [1.369, 8.071, 23.081], [2.832, 4.569, 24.471], [6.933, 2.824, 24.898], [6.616, 8.07, 23.083], [5.496, 2.823, 23.371], [6.935, 9.82, 24.898], [9.378, 1.002, 20.747], [10.164, 8.233, 19.227], [5.497, 9.82, 23.372], [7.9, 10.291, 20.179], [7.404, 8.017, 19.095], [0.247, 2.822, 23.368], [1.132, 3.151, 17.182], [8.084, 4.572, 24.471], [1.361, 1.071, 23.081], [1.173, 9.893, 19.166], [0.249, 6.323, 23.372], [5.282, 2.946, 21.272], [9.29, 4.381, 20.764], [4.091, 8.077, 22.89], [4.123, 2.821, 24.84], [9.681, 5.419, 9.48], [8.934, 1.581, 16.017], [0.362, 3.348, 13.994], [7.974, 9.436, 11.316], [3.609, 4.695, 16.158], [3.291, 2.655, 17.703], [5.174, 6.308, 21.089], [3.464, 7.083, 17.134], [6.124, 0.029, 14.923], [5.713, 6.498, 17.153], [3.67, 0.172, 14.705], [1.133, 6.394, 14.131], [10.267, 4.737, 18.949], [9.657, 6.789, 15.292], [3.576, 8.114, 20.756], [4.5, 1.602, 16.271], [2.222, 4.419, 14.33], [2.18, 8.084, 18.875], [7.385, 6.407, 12.802], [5.514, 5.264, 13.738], [6.778, 8.322, 13.66], [0.81, 1.49, 13.11], [0.148, 9.606, 17.052], [5.843, 4.665, 15.791], [6.897, 10.482, 12.855], [8.755, 3.504, 14.455], [6.557, 3.113, 17.531], [7.873, 5.633, 14.801], [4.91, 0.862, 12.474], [6.329, 8.473, 15.739]]}, "structure_after_r2SCAN": {"cell_angstrom": [10.5, 10.5, 30.0], "elements": "O Si O Si O O O Si Si Si Si O O O O O O O Si O O O O O O O O Si Si O O O Si Si Si Si O O O O O Si O Si Si O O Si O O O Si Si Si O O Si O O O O O O O O O O Si Si O O Si O O O O Hf O Hf O Hf O O O O O O O Hf O O O O Hf O Hf Hf Hf Hf Hf O O O O O O O O Hf Hf O O O O O O O O Hf Hf O O Hf O Hf O O Hf O Hf O Hf O O Hf O Hf O Hf Hf O Hf O O O O O O O Dy O Dy O O Dy O O Dy Dy O Dy O Dy O O Dy O Dy Dy Dy O O O Dy", "tags": "111000110111011110001100110111010010110011110001111000000001000001000001122112111111121221121221221122221211112111222112122222222112112122121122111111111111111111111111111111", "positions_angstrom": [[9.613, 5.034, 16.102], [4.566, 5.121, 12.354], [7.475, 2.488, 10.114], [8.991, 2.382, 6.202], [5.299, 9.043, 7.101], [9.316, 6.219, 5.116], [8.087, 4.374, 12.107], [9.266, 9.945, 10.585], [4.609, 7.704, 7.684], [0.348, 4.621, 10.284], [8.499, 3.014, 11.344], [1.938, 10.11, 10.068], [9.418, 9.768, 7.464], [-0.057, 10.321, 11.685], [6.952, 5.634, 9.53], [1.362, 8.026, 11.788], [4.29, 5.157, 9.38], [3.86, 3.095, 7.989], [1.38, 1.75, 6.561], [6.755, 5.609, 5.108], [3.037, 5.396, 12.545], [4.937, 7.621, 9.261], [10.026, 8.776, 5.115], [5.055, 3.831, 5.85], [1.358, 1.111, 14.957], [9.033, 0.655, 9.519], [8.08, 2.36, 7.556], [5.449, 6.169, 9.794], [0.523, 6.845, 12.543], [9.474, 7.257, 12.869], [10.437, 7.407, 7.314], [8.606, 1.839, 12.495], [5.292, 5.45, 5.782], [2.692, 6.386, 6.133], [2.652, 0.858, 9.305], [8.342, 5.941, 8.742], [5.369, 6.24, 11.394], [10.096, 3.218, 10.762], [0.071, 2.704, 6.474], [8.96, 0.892, 5.498], [1.762, 4.334, 9.484], [3.911, 2.262, 11.879], [0.587, 5.537, 11.582], [1.473, 9.61, 11.552], [9.948, 10.167, 5.965], [8.339, 5.241, 7.301], [8.464, 3.611, 5.283], [7.755, 1.425, 8.867], [2.798, 2.558, 13.048], [2.241, 10.365, 12.72], [4.805, 3.624, 11.717], [4.161, 2.634, 6.467], [5.199, 0.071, 7.616], [8.218, 5.172, 5.682], [0.951, 0.298, 5.963], [2.693, 2.35, 5.796], [10.4, 7.28, 5.683], [2.547, 5.174, 7.226], [3.906, 0.121, 8.594], [10.096, 8.769, 9.775], [8.208, 7.57, 8.583], [5.4, 6.366, 7.149], [3.919, 6.022, 5.099], [6.625, 0.3, 8.324], [1.715, 1.569, 8.124], [3.11, 1.919, 10.46], [4.995, 1.237, 6.49], [9.597, 8.398, 8.313], [3.162, 4.442, 8.554], [3.12, 7.67, 7.027], [1.366, 6.71, 5.281], [0.236, 4.883, 17.215], [5.048, 1.612, 18.996], [1.453, 10.208, 24.642], [1.454, 6.71, 24.646], [6.581, 3.118, 14.662], [6.236, 3.517, 19.284], [1.451, 3.208, 24.643], [5.995, 6.835, 18.979], [2.318, 6.408, 20.177], [3.74, 1.554, 20.564], [4.691, 4.928, 18.85], [2.772, 3.21, 19.859], [4.636, 8.493, 18.752], [8.317, 8.426, 16.31], [3.858, 4.961, 22.633], [3.894, 8.945, 15.636], [9.108, 4.966, 22.632], [2.604, 8.459, 24.218], [5.015, 10.253, 20.965], [0.051, 10.49, 20.889], [9.111, 8.458, 22.633], [7.307, 5.369, 19.545], [2.6, 1.459, 24.215], [6.379, 1.461, 22.829], [3.603, 4.946, 20.557], [0.018, 10.208, 23.113], [5.269, 6.71, 23.117], [5.973, 10.127, 19.169], [8.678, 9.618, 17.865], [9.105, 1.465, 22.63], [1.133, 4.961, 22.828], [9.144, 10.212, 24.581], [9.142, 3.213, 24.582], [10.19, 6.457, 20.931], [9.146, 6.71, 24.588], [1.876, 1.182, 17.812], [1.128, 6.289, 17.225], [0.587, 6.972, 19.208], [0.187, 1.447, 16.5], [6.383, 4.962, 22.827], [2.556, 10.535, 20.225], [10.278, 3.198, 20.991], [7.883, 3.015, 20.226], [3.854, 1.46, 22.632], [6.705, 6.71, 24.646], [3.895, 10.211, 24.59], [9.784, 1.076, 18.568], [6.477, 1.738, 16.036], [7.85, 1.461, 24.214], [6.779, 10.496, 17.283], [3.895, 6.708, 24.586], [7.854, 8.459, 24.217], [1.138, 8.46, 22.827], [2.601, 4.958, 24.217], [6.702, 3.212, 24.644], [6.385, 8.459, 22.828], [5.265, 3.211, 23.116], [6.704, 10.209, 24.643], [9.175, 1.395, 20.493], [9.965, 8.595, 19.023], [5.266, 10.209, 23.118], [7.704, 10.69, 19.862], [7.196, 8.379, 18.898], [0.015, 3.211, 23.114], [1.043, 3.514, 16.949], [7.852, 4.961, 24.216], [1.129, 1.46, 22.826], [0.98, 10.265, 18.958], [0.017, 6.711, 23.117], [5.068, 3.312, 21.026], [9.095, 4.758, 20.527], [3.86, 8.466, 22.636], [3.892, 3.21, 24.585], [9.694, 5.435, 9.445], [8.769, 1.879, 15.849], [0.25, 3.497, 13.9], [7.896, 9.504, 11.216], [3.494, 4.856, 16.039], [3.205, 2.983, 17.496], [4.972, 6.676, 20.848], [3.308, 7.439, 16.975], [5.99, 0.262, 14.732], [5.539, 6.82, 16.95], [3.571, 0.418, 14.536], [1.031, 6.524, 14.07], [10.131, 5.065, 18.738], [9.524, 7.038, 15.172], [3.373, 8.468, 20.509], [4.365, 1.871, 16.061], [2.108, 4.557, 14.256], [1.975, 8.453, 18.643], [7.292, 6.613, 12.694], [5.417, 5.486, 13.659], [6.706, 8.538, 13.529], [0.705, 1.673, 12.946], [-0.025, 9.976, 16.87], [5.714, 4.924, 15.698], [6.819, 10.661, 12.713], [8.645, 3.745, 14.353], [6.395, 3.382, 17.33], [7.753, 5.895, 14.672], [4.826, 1.02, 12.363], [6.203, 8.731, 15.595]]}, "notes_on_the_results": {"known_limit": "Where our DFT code holds a lanthanide's 4f shell in the core, it uses pslibrary's PAW files with an added f projector. That projector was set by agreement with VASP, so a repeat in VASP isn't wholly independent. "}, "run_times": ["melt and quench of 2 cells with the learned potential PET-MAD, 64 runs (174 atoms): 2,479 to 5,408 s each on 4 vCPUs (AMD EPYC, Intel Xeon).", "r²SCAN relaxation in our DFT code, 127 runs (174 atoms): 151 to 1,354 s each on 16 vCPUs (AMD EPYC, Intel Xeon).", "HSE06 single point in our DFT code, 4 runs (174 atoms): 646 to 1,273 s each on 16 vCPUs (AMD EPYC, Intel Xeon)."]}